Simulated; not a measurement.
{"what": "the O 1s, Ti 2p and N 1s XPS lines at a defect", "defect": "interstitial O", "place": "2.3 Å inside the electrode from interface 1", "stack": "monoclinic HfO₂(010) between TiN(001) electrodes with 3.7 more O per nm²", "series": ["XPS lines: Interstitial O, in a stack of monoclinic HfO₂(010) between TiN(001) electrodes with 3.7 more O per nm², by its depth", "XPS lines: Interstitial O inside the electrode, for monoclinic HfO₂ between electrodes, by the electrode"], "model": "The clean cell has 296 atoms and an area of 107 Å², with sides of 10.6 and 10.7 Å. It repeats the electrode and the oxide with no vacuum, so it's a shorted capacitor with two interfaces, whose outer planes of metal are 21.8 Å apart. The electrode is 5 atomic planes of rock-salt TiN(001). It's strained by +2.5% and −3.0% in the plane, to fit the oxide, which has r²SCAN's lattice. The oxide has 4 O atoms beyond its formula for each interface. From interface 1 to 2, its planes of 8 cations have 12, 16, 16, 16, 16, 16, 16 and 12 O atoms before, between and after them. The learned potential PET-MAD annealed its faces from 2200 K, with springs that kept the electrode whole and the layers from mixing. r²SCAN took the lowest of 3 such stacks, tried 14 local disturbances on it (none of the last round lowered it by over 0.06 eV), and relaxed its atoms and period. It is one model, and a real interface has many structures. ", "method": "XPS binding energies by ΔSCF in VASP 6.6.1, with plane waves to 420 eV and PAW potentials, in the meta-GGA r²SCAN, the meta-GGA LAK and the GGA PBEsol, each self-consistent. A binding energy is the total energy with one core electron taken from one atom, less the ground state's, with the atoms held. The valence electrons relax about the hole. The hole is spherical and has no spin, and the other core electrons are frozen, so there are no multiplets, spin–orbit splittings, satellites or widths. The structures were relaxed beforehand in our DFT code's r²SCAN. The runs have the one k-point (¼, ¼, 0), 0.2 eV of Gaussian smearing and no spin. The electron goes to the Fermi level, so the cell stays neutral. The hole's periodic images are removed by this study's own model of a Gaussian charge between grounded plates, with the oxide's calculated optical permittivity. The metal's electrons screen the hole, partly on its own atom, whose gain is counted in the bands within about 1 eV of the Fermi level. Holes are made only in the metal and within about 5.5 Å of it, since in so small a cell a further one and its images can pull the oxide's conduction band down to the Fermi level. The defect has the lowest form that a search found near its site, from starts that were built by rule or proposed by learned potentials. It's named as it was built, and its bonds show what it became. Only a few of the added and near atoms have a hole. Most near ones were picked for a bond to an added atom or for the largest change of their potential in our DFT code, so they aren't typical. The Fermi level sets its charge. Its own images are removed by that model too, with the static permittivity and a charge that is fitted to the far atoms' levels. The PAW files are Hf_sv_GW, N, O and Ti_sv. Where mixing didn't settle, a run went on by direct minimisation, and any error from FEXCP is that first try's.", "known_errors": "Against measurements, this study's HSE06 values (r²SCAN's at metals) were off on average by 0.32 eV (28.4%) in 55 shifts of atoms at interfaces or defects (with the right sign in 50 of the 51 of 0.3 eV or more), 0.33 eV (12.1%) in 16 shifts between layers (with the right sign in 16 of the 16 of 0.3 eV or more) and 0.42 eV (42% of a typical shift of 1 eV) in 38 lines counted from another element's or from a metal's Fermi level. Our marks are 25% with nine right signs in ten for each of the first two groups, and 0.5 eV for the third. By those, the first misses. Without GeO₂'s values, whose miss led us to change Ge's PAW file, the first group was 0.29 eV (26.6%) off, and the first misses. 49 more measured values have no calculated one. A measured peak's assignment to a bonding is itself often inferred, and some were measured on another shell, as Ga's and Ge's 3d. Of the shifts in the first two groups, O's 12 were 0.50 eV (32.1%) off. As a test of the frozen core, HSE06's shifts between gas molecules were set against all-electron ΔSCF in PySCF: O 1s was, on average over 15 shifts, 0.02 eV (1%) off; Ti 2p was, in one shift, 0.29 eV (7%) too large; N 1s was, on average over 5 shifts, 0.07 eV (2%) off. The oxide's binding energies include this model's interface dipole, and are probably too high: against 18 measurements, such stacks' barriers for electrons in our DFT code's HSE06 were 0.8 eV off on average (25%) with oxidised interfaces and 1.3 eV (42%) with stoichiometric ones, mostly too low. In r²SCAN, in two stacks on Ru, a 4 × 4 mesh of k-points lowered the metal's line by 0.12 to 0.13 eV, which can be most of a metal atom's shift, and six of the oxide's by up to 0.06 eV (6% of a shift of 1 eV). In four stacks, twice the area moved eight of the oxide's lines by −0.07 to +0.12 eV. It raised most those whose hole draws part of an electron into the oxide, as happens where the barrier is low. ", "notes": ["With the defect, N89 lies 2.2 Å from its own site in the clean stack; the added O297 has taken the site of N89; 7 bonds beyond the defect's own atoms have formed or broken, so the changes include a rearrangement of the stack."], "conventions": "A shift is positive where the binding energy is higher, and counts from a layer's mean line in the clean stack: O 1s from that of the monoclinic HfO₂(010) and Ti 2p and N 1s from that of the electrode. A mean line is that of the layer's regular inner atoms, with their mean initial state and the mean screening of up to three of them. In the oxide they are those 3 to 5.5 Å from the metal, which screens them more than it would a thick film, and so unevenly that this zero is uncertain by a few tenths of an eV. A shift's initial-state part is that of the core's Kohn–Sham level in the ground state, and its final-state part is the rest, which comes from how the hole is screened. Each binding energy is calculated as a difference from the same line in a gas, and put on an absolute scale by the measured O 1s at 539.9 eV in H₂O (as given in Huang, J. Chem. Theory Comput., 20, 7990, 2024), Ti 2p₃/₂ at 465.4 eV in TiCl₄ (as given in Kahk, Faraday Discuss., 236, 364, 2022) and N 1s at 405.56 eV in NH₃ (as given in Huang, J. Chem. Theory Comput., 20, 7990, 2024). A shift uses no measured value. Bader charges are our DFT code's, in r²SCAN, without the hole. Atoms keep their numbers in the clean stack. A depth counts from the plane that divides two layers, which an interface's own atoms can lie on either side of. Added atoms follow the last. A change is an atom's binding energy with the defect, less its own in the clean stack. Places in Å count from the defect's centre, with z across the layers.", "mean_lines_of_the_clean_stack": [{"line": "Ti 2p", "layer": "electrode", "inner_atoms": 12, "of_which_a_hole_counts_in_the_mean": 1, "shift_eV": "the zero", "Ti 2p₃/₂ binding energy from the Fermi level, eV": {"r²SCAN": 454.97, "LAK": 454.84, "PBEsol": 455.43}, "standard_deviation_of_their_initial_state_shifts_in_PBEsol_eV": 0.02}, {"line": "N 1s", "layer": "electrode", "inner_atoms": 12, "of_which_a_hole_counts_in_the_mean": 1, "shift_eV": "the zero", "N 1s binding energy from the Fermi level, eV": {"r²SCAN": 397.16, "LAK": 397.1, "PBEsol": 397.37}, "standard_deviation_of_their_initial_state_shifts_in_PBEsol_eV": 0.01}, {"line": "O 1s", "layer": "monoclinic HfO₂(010)", "inner_atoms": 32, "of_which_a_hole_counts_in_the_mean": 3, "shift_eV": "the zero", "O 1s binding energy from the Fermi level, eV": {"r²SCAN": 530.87, "LAK": 530.89, "PBEsol": 530.91}, "standard_deviation_of_their_initial_state_shifts_in_PBEsol_eV": 0.19, "part of the line that is screening by the other layers, in the continuum model, eV": -0.27}], "the_same_atoms_in_the_clean_stack": [{"atom": "Ti95", "place": "2.1 Å into the electrode from the electrode's outer plane at interface 1", "bonds_angstrom": {"N89": 2.086, "N82": 2.099, "N68": 2.111, "N116": 2.116, "N88": 2.126, "N83": 2.132}, "bader_charge": 1.85, "Ti 2p shift, eV": {"r²SCAN": 0.12, "LAK": 0.13, "PBEsol": 0.08}, "parts_of_PBEsol's_shift_eV": {"initial_state": 0.1, "final_state": -0.02}, "Ti 2p₃/₂ binding energy from the Fermi level, eV": {"r²SCAN": 455.08, "LAK": 454.96, "PBEsol": 455.51}}, {"atom": "N89", "place": "2.1 Å into the electrode from the electrode's outer plane at interface 1", "bonds_angstrom": {"Ti95": 2.086, "Ti93": 2.101, "Ti92": 2.11, "Ti96": 2.122, "Ti71": 2.182, "Ti119": 2.244}, "bader_charge": -1.8, "N 1s shift, eV": {"r²SCAN": -0.12, "LAK": -0.13, "PBEsol": -0.11}, "parts_of_PBEsol's_shift_eV": {"initial_state": -0.11, "final_state": 0.0}, "N 1s binding energy from the Fermi level, eV": {"r²SCAN": 397.04, "LAK": 396.97, "PBEsol": 397.26}}], "with_the_defect": [{"place": "2.3 Å into the electrode from the electrode's outer plane at interface 1", "new_bonds_angstrom": {"Ti71–O297": 2.05, "N89–N107": 1.32, "N89–Ti112": 1.99, "Ti92–O297": 2.29, "Ti93–O297": 2.24, "Ti95–O297": 2.14, "Ti96–O297": 2.13}, "broken_bonds_angstrom": {"Ti71–N89": 4.3, "N89–Ti93": 2.86, "N89–Ti95": 3.42, "N89–Ti96": 4.02, "N107–Ti119": 2.79}, "atoms_with_a_hole": [{"atom": "O297", "which": "added", "place": "2.3 Å into the electrode from the electrode's outer plane at interface 1", "bonds_angstrom": {"Ti71": 2.049, "Ti96": 2.13, "Ti95": 2.136, "Ti93": 2.239, "Ti92": 2.293}, "bader_charge": -1.39, "O 1s shift, eV": {"r²SCAN": -0.2, "LAK": -0.23, "PBEsol": -0.16}, "parts_of_PBEsol's_shift_eV": {"initial_state": 0.82, "final_state": -0.98}, "O 1s binding energy from the Fermi level, eV": {"r²SCAN": 530.67, "LAK": 530.66, "PBEsol": 530.75}}, {"atom": "Ti95", "which": "bonded to the added O", "place": "2.2 Å into the electrode from the electrode's outer plane at interface 1", "bonds_angstrom": {"N82": 2.027, "N68": 2.116, "N83": 2.12, "N116": 2.121, "N88": 2.135, "O297": 2.136}, "bader_charge": 1.89, "Ti 2p shift, eV": {"r²SCAN": 0.24, "LAK": 0.25, "PBEsol": 0.2}, "parts_of_PBEsol's_shift_eV": {"initial_state": 0.28, "final_state": -0.08}, "Ti 2p₃/₂ binding energy from the Fermi level, eV": {"r²SCAN": 455.21, "LAK": 455.09, "PBEsol": 455.63}, "change_eV": {"r²SCAN": 0.13, "LAK": 0.12, "PBEsol": 0.12}, "parts_of_PBEsol's_change_eV": {"initial_state": 0.18, "final_state": -0.06}}, {"atom": "N89", "which": "2.5 Å from the defect's centre", "place": "0.3 Å into the electrode from the electrode's outer plane at interface 1", "bonds_angstrom": {"N107": 1.324, "Ti119": 1.932, "Ti112": 1.986, "Ti92": 2.002}, "bader_charge": -0.87, "N 1s shift, eV": {"r²SCAN": 0.51, "LAK": 0.48, "PBEsol": 0.49}, "parts_of_PBEsol's_shift_eV": {"initial_state": 0.17, "final_state": 0.32}, "N 1s binding energy from the Fermi level, eV": {"r²SCAN": 397.67, "LAK": 397.57, "PBEsol": 397.86}, "change_eV": {"r²SCAN": 0.63, "LAK": 0.6, "PBEsol": 0.6}, "parts_of_PBEsol's_change_eV": {"initial_state": 0.28, "final_state": 0.32}}], "near_atoms_angstrom": {"O297": [0.0, 0.0, 0.0], "Ti71": [0.0, 0.09, -2.05], "Ti96": [-0.3, -2.1, 0.14], "Ti95": [2.1, -0.33, 0.19], "Ti93": [-2.17, 0.53, 0.19], "Ti92": [0.31, 2.26, 0.26], "N89": [-0.17, 1.45, 2.03], "N69": [-0.31, -2.01, -1.95], "N68": [2.05, -0.32, -1.93], "N90": [-2.36, -1.57, 0.21], "Ti119": [0.19, -0.27, 2.83], "N60": [-2.06, 0.52, -1.93], "N59": [0.31, 2.19, -1.88], "N88": [2.35, 1.79, 0.25], "N83": [1.75, -2.42, 0.21], "N117": [-0.28, -2.04, 2.2], "N116": [2.04, -0.35, 2.31]}, "PBEsol's initial-state changes of the near atoms' lines, with no hole, eV": {"Ti71 2p": -0.02, "Ti96 2p": 0.05, "Ti95 2p": 0.18, "Ti93 2p": 0.11, "Ti92 2p": 0.12, "N89 1s": 0.28, "N69 1s": 0.0, "N68 1s": 0.0, "N90 1s": 0.03, "Ti119 2p": -0.55, "N60 1s": -0.03, "N59 1s": -0.07, "N88 1s": -0.09, "N83 1s": 0.07, "N117 1s": -0.11, "N116 1s": -0.12}}], "agreement_of_the_functionals_on_the_changes": {"margin": 0.1, "all methods": {"on_each_atom's_sign": {"agree": 2, "disagree": 0}, "on_each_pair's_order": {"agree": 1, "disagree": 0}}, "LAK against r²SCAN": {"on_each_atom's_sign": {"agree": 2, "disagree": 0}, "on_each_pair's_order": {"agree": 1, "disagree": 0}, "mean_difference": -0.02, "mean_absolute_difference_as_percent_of_the_mean_size": 5.3, "mean_absolute_difference_in_changes_between_atoms_as_percent_of_their_mean_size": 4.0}, "PBEsol against r²SCAN": {"on_each_atom's_sign": {"agree": 2, "disagree": 0}, "on_each_pair's_order": {"agree": 1, "disagree": 0}, "mean_difference": -0.02, "mean_absolute_difference_as_percent_of_the_mean_size": 5.3, "mean_absolute_difference_in_changes_between_atoms_as_percent_of_their_mean_size": 4.0}}, "median minutes for one hole on 32 CPUs, with each functional starting from the last one's orbitals": {"PBEsol": 12.1, "r²SCAN": 9.7, "LAK": 16.0}, "run_times": ["single points of the ground state in VASP, in PBEsol, then r²SCAN, then LAK, 2 runs (296 to 297 atoms): 3,029 to 3,055 s each on 32 vCPUs (AMD EPYC).", "single points with a core hole in VASP, in PBEsol, then r²SCAN, then LAK, 10 runs (296 to 297 atoms): 1,649 to 4,640 s each on 32 vCPUs (AMD EPYC, Intel Xeon)."]}